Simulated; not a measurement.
{"formula": "Ni4Al3Si", "space_group": "P4/mmm", "property": "relaxed structure and formation energy", "method": {"name": "r²SCAN", "program": "dft", "known_error": "On alloys and other crystals with few anions or none in our tests, it missed measured formation enthalpies by 0.05 eV per atom and volumes by 1.5% on average. Its competing phases and elements may have used any of our builds. Put on one zero, their energies agreed within 0.13 meV per atom in nine of ten, but about one magnetic run in fifty ended in another state."}, "notes": ["A learned potential took the relaxation's first steps, and DFT finished it. No distortion of lower symmetry was looked for, except any that an order of spins or orbitals brings, so the crystal may be unstable against one.", "The hull is built from a list of measured and predicted phases of these elements, in the same method. Most of those were relaxed by a learned potential and then loosely by DFT, which in a few left the potential's cell as it was.", "In our tests the cohesive energies of 22 transition metals missed by 0.4 eV per atom on average, and a compound carries its elements' errors in proportion.", "The states at the Fermi level are averaged over about 0.1 eV.", "A label such as Ni1 counts that element's sites, in the structure's order.", "The formation energy is relative to ferromagnetic fcc Ni, fcc Al and diamond Si."], "structure": {"cell": {"a": 2.839, "c": 11.413}, "sites": [["Ni", "2g", 0, 0, 0.1277], ["Ni", "2g", 0, 0, 0.3873], ["Al", "1c", 0.5, 0.5, 0], ["Al", "2h", 0.5, 0.5, 0.2525], ["Si", "1d", 0.5, 0.5, 0.5]], "relaxed_in": "r²SCAN", "before_relaxation": {"source": "a calculated one from the Alexandria database", "space_group": "P4/mmm", "cell": {"a": 2.874, "c": 11.475}, "sites": [["Ni", "2g", 0, 0, 0.1275], ["Ni", "2g", 0, 0, 0.3866], ["Al", "1c", 0.5, 0.5, 0], ["Al", "2h", 0.5, 0.5, 0.2512], ["Si", "1d", 0.5, 0.5, 0.5]]}}, "values": {"formation_energy_eV_per_atom": -0.604, "energy_above_hull_meV_per_atom": 25, "cohesive_energy_eV_per_atom": 4.86, "band_gap_eV": 0.0, "states_at_fermi_level_per_eV_per_atom": 0.33, "unenhanced_sommerfeld_coefficient_mJ_per_K2_per_mol_of_atoms": 0.78, "density_g_per_cm3": 6.21, "volume_Å3_per_atom": 11.5, "magnetic_order": "none", "dimensions_of_bonding": 3, "is_polar": false, "nearest_neighbours_Å": {"Ni–Si": 2.38, "Ni–Al": 2.46}, "neighbours": {"Ni1": "8 Al (4 at 2.46 and 4 at 2.48 Å) and 6 Ni (4 at 2.84, 1 at 2.91 and 1 at 2.96 Å)", "Ni2": "4 Si at 2.38 Å, 4 Al at 2.53 Å and 5 Ni (1 at 2.57 and 4 at 2.84 Å)", "Al1": "8 Ni at 2.48 Å and 6 Al (4 at 2.84 and 2 at 2.88 Å)", "Al2": "8 Ni (4 at 2.46 and 4 at 2.53 Å), 1 Si at 2.83 Å and 5 Al (4 at 2.84 and 1 at 2.88 Å)", "Si": "8 Ni at 2.38 Å, 2 Al at 2.83 Å and 4 Si at 2.84 Å"}, "lowest_mixture_of_other_formulas": [{"formula": "NiAl", "space_group": "Pm-3m", "share_of_atoms": 0.5, "formation_energy_eV_per_atom": -0.676, "structure_is_from": "the Materials Project"}, {"formula": "Ni2AlSi", "space_group": "P6_3/mmc", "share_of_atoms": 0.5, "formation_energy_eV_per_atom": -0.584, "structure_is_from": "Alexandria"}], "energy_above_that_mixture_meV_per_atom": 25}, "notes_on_the_results": {"notes": ["Another structure of this formula, one from our own calculations in space group R3, lies 25 meV per atom below the crystal. That structure has a formation energy of −0.630 eV per atom and 11.7 Å³ per atom, and is listed with 8 atoms in its primitive cell. On its own mesh of k-points, that structure's gap is zero in r²SCAN.", "The relaxed crystal is itself among the listed phases, one from Alexandria.", "No lower state came from starting with parallel or opposed spins."]}, "run_times": {"relaxation_and_ground_state": ["The learned potential PET-OMat, first guess at the structure, which DFT may not use (8 atoms): 10 s on 4 vCPUs (Intel Xeon).", "r²SCAN single point, 12 runs: from 4 s (8 atoms, 432 k-points, light settings) to 19 s (16 atoms, 216 k-points, spin-polarised, light settings) on 4 vCPUs (AMD EPYC), summing to 1.9 min.", "r²SCAN single point (16 atoms, 200 k-points, spin-polarised, light settings): 10 s on 16 vCPUs (AMD EPYC).", "r²SCAN relaxation (8 atoms, 392 k-points, 6 steps): 15 s on 4 vCPUs (AMD EPYC).", "r²SCAN relaxation (8 atoms, 864 k-points, 5 steps): 9 s on 16 vCPUs (AMD EPYC).", "r²SCAN single point with band energies (8 atoms, 484 k-points, bands at 207 k-points): 14 s on 4 vCPUs (AMD EPYC).", "Together these used 15 vCPU-minutes."]}}